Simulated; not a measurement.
{"formula": "C26H36N4O6", "space_group": "P-1", "property": "Bader charges", "method": {"name": "r²SCAN+rVV10, with Bader's analysis of the density", "program": "our DFT code", "known_error": "In our tests on over 100 crystals, our DFT code's and VASP's mean charges of an element differed by 0.01 e in the median, and by about 0.3 e at most, in perchlorates, where our DFT code's match a calculation with all the electrons."}, "notes": ["Sites are numbered by element in the order of the structure's list, and are given only where an element's atoms differ by 0.05 e or more.", "A Bader charge is not an oxidation state: in a salt it's usually smaller, and in an alloy it also counts how the atoms share the space.", "Our own script averages the atoms' charges, and gives any maximum of the density on a bond between two like atoms of a non-metal or metalloid to those atoms.", "The remaining notes are on the crystal's structure and ground state.", "In a crystal of molecules, the gap in r²SCAN+rVV10 was typically 35 to 45% narrower than by G₀W₀ in our tests."], "structure": {"cell": {"a": 5.116, "b": 11.088, "c": 11.567, "alpha": 69.81, "beta": 79.05, "gamma": 77.31}, "sites": [["C", "2i", 0.014, 0.351, 0.2495], ["C", "2i", 0.0253, 0.9495, 0.176], ["C", "2i", 0.0407, 0.7206, 0.6266], ["C", "2i", 0.087, 0.0161, 0.0373], ["C", "2i", 0.1264, 0.6605, 0.8367], ["C", "2i", 0.2015, 0.9798, 0.2508], ["C", "2i", 0.2382, 0.7996, 0.5925], ["C", "2i", 0.3268, 0.8735, 0.4614], ["C", "2i", 0.368, 0.8051, 0.6856], ["C", "2i", 0.4332, 0.3459, 0.7922], ["C", "2i", 0.4344, 0.454, 0.5585], ["C", "2i", 0.436, 0.5657, 0.327], ["C", "2i", 0.4428, 0.6648, 0.0958], ["H", "2i", 0.0536, 0.1004, 0.5852], ["H", "2i", 0.0525, 0.8435, 0.1961], ["H", "2i", 0.0662, 0.2865, 0.4428], ["H", "2i", 0.0576, 0.1219, 0.0181], ["H", "2i", 0.0913, 0.6076, 0.9349], ["H", "2i", 0.159, 0.417, 0.2186], ["H", "2i", 0.1867, 0.0196, 0.7928], ["H", "2i", 0.1721, 0.0853, 0.2329], ["H", "2i", 0.2159, 0.3803, 0.809], ["H", "2i", 0.2184, 0.4925, 0.5733], ["H", "2i", 0.2205, 0.6052, 0.3412], ["H", "2i", 0.3002, 0.9858, 0.0071], ["H", "2i", 0.4153, 0.949, 0.2236], ["H", "2i", 0.4456, 0.4707, 0.3157], ["H", "2i", 0.4574, 0.7417, 0.9189], ["H", "2i", 0.4487, 0.2474, 0.7876], ["H", "2i", 0.445, 0.3598, 0.545], ["H", "2i", 0.5183, 0.8678, 0.6617], ["O", "2i", 0.2611, 0.6067, 0.1016], ["O", "2i", 0.4375, 0.1059, 0.571], ["O", "2i", 0.4508, 0.2578, 0.0096], ["N", "2i", 0.1409, 0.9127, 0.3827], ["N", "2i", 0.3123, 0.7382, 0.8051]], "relaxed_in": "r²SCAN+rVV10", "starting_structure": "a measured one from the Crystallography Open Database"}, "values": {"mean_charges_e": {"C": 0.36, "H": 0.1, "O": -1.25, "N": -1.32}, "charges_of_unlike_sites_e": {"C1": -0.02, "C2": 0.03, "C3": -0.05, "C4": 0.03, "C5": 0.53, "C6": 0.37, "C7": -0.03, "C8": 1.54, "C9": 0.56, "C10": -0.01, "C11": 0.03, "C12": 0.04, "C13": 1.66, "H1": 0.49, "H2": 0.0, "H3": 0.08, "H4": 0.02, "H5": 0.13, "H6": 0.14, "H7": 0.01, "H8": 0.03, "H9": 0.07, "H10": -0.01, "H11": 0.0, "H12": 0.0, "H13": 0.04, "H14": 0.0, "H15": 0.63, "H16": 0.03, "H17": -0.01, "H18": 0.1}, "mean_basin_volumes_Å3": {"C": 8.3, "H": 6.0, "O": 17.5, "N": 14.1}}, "ground_state": {"method": "r²SCAN+rVV10", "program": "our DFT code", "energy_above_hull_meV_per_atom": 127, "magnetic_order": "none"}, "notes_on_the_results": {"notes": ["The remaining notes are on the crystal's structure and ground state.", "Its volume ends 7% smaller than in the measured structure from which it began. The calculation leaves out thermal and zero-point expansion."]}, "run_times": {"this_property": ["Our DFT code, r²SCAN+rVV10 single point with Bader charges (72 atoms, 80 k-points): 38 s on 16 vCPUs (AMD EPYC)."]}}